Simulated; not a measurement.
{"material": "amorphous Sn₅₈In₄₂ oxide", "family": "amorphous oxide semiconductors", "design": {"base": "In", "second": "Sn", "second_percent": 58, "third": null, "third_percent": 0, "fourth": null, "fourth_percent": 0}, "nominal_atomic_percent": {"In": 15.05, "O": 64.16, "Sn": 20.79}, "method": "The learned potential PET-MAD-S 1.6 cooled 6 melts of about 101 atoms (starting temperature 3300 to 4000 K) at 73 to 250 K/ps, with its pressure corrected to DFT's, to 45% of their starting temperature, and then to 300 K in a few ps. r²SCAN+rVV10 then relaxed each glass's atoms and volume at 0 K. Springs kept the hot anions from pairing. So fast a quench leaves more disorder than a real glass has, and the composition may really crystallise or unmix. VASP then calculated the cells in r²SCAN+rVV10 at one k-point, without spin. A cell counts as relaxed if no force is over 0.15 eV/Å. A learned potential proposes how the ions follow a strain or a field, and directions in which it slides are pinned. That can leave one cell's modulus a fifth too high. The moduli are Voigt's averages, an upper bound. Neighbours are counted within 1.32 times the cation's usual distance to its three nearest anions, and their means are over the cations. The mean bond length averages each kind of bond's median. The formation energy is from the elements' crystals and molecules, whose runs had their own cutoff and k-meshes, with no correction. The electrons' responses are plain r²SCAN's. ε∞ is from our DFT code, by perturbation theory on a 3×3×3 mesh, with the cells as VASP had relaxed them. The ions' part of κ is VASP's, with Born charges from a finite field at one k-point. The spectrum is VASP's, of independent electrons on a 3×3×3 mesh, with the empty bands raised by HSE06's shift. Tauc's line is fitted where α is 30,000 to 200,000 per cm, and no gap is given where it ends well below the cells' lowest transitions. The index is at 633 nm, from our DFT code's ε∞, with that spectrum's dispersion.", "check_against_measurements": {"summary": "Against measurements on dense films and bulk glasses of oxides and oxynitrides, this method's mean error, and its root-mean-square error in a change, were: density 1% low and 5% (45 cases); Young's modulus 18% low and 21% (29 cases); index 1% high and 3% (34 cases); dielectric constant κ 3% low and 37% (76 cases); Tauc gap 13% low and 23% (31 cases, and 1 with no value). Over amorphous materials of all sorts, they were 1% high and 2% for 50 bond lengths, and 1% high and 13% for 53 coordination numbers. No formation energy or thermal conductivity was compared. Those cases had ε∞ from VASP's finite field at one k-point, so the index and κ with our DFT code's ε∞ haven't been compared with measurements.", "properties": {"density": {"bar": "met", "least_change_taken_as_resolved": "12%"}, "Young's modulus": {"bar": "missed, with an error in a change of 21% (23% among films), against a bar of 11% and 64% for predicting no change", "least_change_taken_as_resolved": "26%"}, "refractive index": {"bar": "missed, with an error in a change of 4.1% among films, against a bar of 3.5% and 19% for predicting no change", "least_change_taken_as_resolved": "7%"}, "dielectric constant κ": {"bar": "missed, with an error in a change of 37% (45% among films), against a bar of 15% and 90% for predicting no change", "least_change_taken_as_resolved": "57%"}, "mean bond length": {"bar": "missed, with an error in a change of 2.7% among films, against a bar of 2% and 22% for predicting no change", "least_change_taken_as_resolved": "4%"}, "mean coordination number": {"bar": "missed, with an error in a change of 13% (15% among films), against a bar of 10% and 69% for predicting no change", "least_change_taken_as_resolved": "17%"}}}, "density_g_per_cm3": {"mean": 6.627, "standard_error": 0.045, "cells": 6}, "youngs_modulus_gpa": {"mean": 116.69, "standard_error": 6.461, "cells": 6}, "refractive_index": {"mean": 2.144, "standard_error": 0.007, "cells": 4}, "static_dielectric_constant": {"mean": 14.558, "standard_error": 0.367, "cells": 4}, "mean_coordination": {"mean": 5.757, "standard_error": 0.045, "cells": 6}, "mean_bond_length_angstrom": {"mean": 2.103, "standard_error": 0.002, "cells": 6}, "formation_energy_ev_per_atom": {"mean": -1.757, "standard_error": 0.007, "cells": 6}, "reuss_lower_bound_on_youngs_modulus_gpa": 107.087, "neighbours": {"In": {"O": {"number": 5.739, "median_distance_angstrom": 2.158}}, "O": {"In": {"number": 1.354, "median_distance_angstrom": 2.158}, "Sn": {"number": 1.864, "median_distance_angstrom": 2.063}}, "Sn": {"O": {"number": 5.77, "median_distance_angstrom": 2.063}}}, "notes_on_the_results": {"remarks": ["2 of the 6 melts showed Bragg peaks at first, and ended amorphous only when cooled again, faster.", "HSE06's highest filled and lowest empty levels at Γ, which may be a defect's, lie 2.23, 1.78, 2.13, 2.09 eV apart in the cells. It puts the six levels on each side of the gap 1.10 eV further apart, on average, than r²SCAN does.", "No Tauc gap is given, since the fitted line ends below the cells' lowest transitions.", "The cells' own indices are 2.128, 2.141, 2.146, 2.162, and those cells' mean density is 6.604 g/cm³.", "These cells' mean spectrum absorbs at the index's wavelength (α is about 1,000 cm⁻¹), so that figure is the real part."]}, "run_times": ["melt and quench on the learned potential PET-MAD-S 1.6, 2 runs (98 atoms): 6,487 to 17,999 s each on 4 vCPUs (AMD EPYC).", "melt and quench on the learned potential PET-MAD-S 1.6, 2 runs (103 atoms): 4,149 to 4,386 s each on 16 vCPUs (AMD EPYC, Intel Xeon).", "r²SCAN response to a field in our DFT code, 4 runs (98 to 103 atoms): 29 to 40 s each on one H100."]}